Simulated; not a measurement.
{"material": "amorphous Sn₃₈Zn₃₄Ga₂₈ oxide", "family": "amorphous oxide semiconductors", "design": {"base": "Sn", "second": "Zn", "second_percent": 34, "third": "Ga", "third_percent": 28, "fourth": null, "fourth_percent": 0}, "nominal_atomic_percent": {"Ga": 11.11, "O": 60.32, "Sn": 15.08, "Zn": 13.49}, "method": "One cell of this glass, which learned potentials quenched from the melt and DFT then relaxed. One cell's values scatter about the glass's. Springs kept the hot anions from pairing. So fast a quench leaves more disorder than a real glass has, and the composition may really crystallise or unmix. VASP then calculated the cells in r²SCAN+rVV10 at one k-point, without spin. A cell counts as relaxed if no force is over 0.15 eV/Å. A learned potential proposes how the ions follow a strain or a field, and directions in which it slides are pinned. That can leave one cell's modulus a fifth too high. The moduli are Voigt's averages, an upper bound. Neighbours are counted within 1.32 times the cation's usual distance to its three nearest anions, and their means are over the cations. The mean bond length averages each kind of bond's median. The formation energy is from the elements' crystals and molecules, whose runs had their own cutoff and k-meshes, with no correction. The electrons' responses are plain r²SCAN's. ε∞ is from our DFT code, by perturbation theory on a 3×3×3 mesh, with the cells as VASP had relaxed them. The ions' part of κ is VASP's, with Born charges from a finite field at one k-point. The spectrum is VASP's, of independent electrons on a 3×3×3 mesh, with the empty bands raised by HSE06's shift. Tauc's line is fitted where α is 30,000 to 200,000 per cm, and no gap is given where it ends well below the cells' lowest transitions. The index is at 633 nm, from our DFT code's ε∞, with that spectrum's dispersion.", "check_against_measurements": {"summary": "Against measurements on dense films and bulk glasses of oxides and oxynitrides, this method's mean error, and its root-mean-square error in a change, were: density 1% low and 5% (45 cases); Young's modulus 18% low and 21% (29 cases); index 1% high and 3% (34 cases); dielectric constant κ 3% low and 37% (76 cases); Tauc gap 13% low and 23% (31 cases, and 1 with no value). Over amorphous materials of all sorts, they were 1% high and 2% for 50 bond lengths, and 1% high and 13% for 53 coordination numbers. No formation energy or thermal conductivity was compared. Those cases had ε∞ from VASP's finite field at one k-point, so the index and κ with our DFT code's ε∞ haven't been compared with measurements.", "properties": {"density": {"bar": "met", "least_change_taken_as_resolved": "12%"}, "Young's modulus": {"bar": "missed, with an error in a change of 21% (23% among films), against a bar of 11% and 64% for predicting no change", "least_change_taken_as_resolved": "26%"}, "refractive index": {"bar": "missed, with an error in a change of 4.1% among films, against a bar of 3.5% and 19% for predicting no change", "least_change_taken_as_resolved": "7%"}, "dielectric constant κ": {"bar": "missed, with an error in a change of 37% (45% among films), against a bar of 15% and 90% for predicting no change", "least_change_taken_as_resolved": "57%"}, "mean bond length": {"bar": "missed, with an error in a change of 2.7% among films, against a bar of 2% and 22% for predicting no change", "least_change_taken_as_resolved": "4%"}, "mean coordination number": {"bar": "missed, with an error in a change of 13% (15% among films), against a bar of 10% and 69% for predicting no change", "least_change_taken_as_resolved": "17%"}}}, "atoms_in_the_cell": {"Ga": 10, "O": 59, "Sn": 15, "Zn": 14}, "density_g_per_cm3": 6.116, "youngs_modulus_gpa": 115.835, "mean_coordination": 5.077, "mean_bond_length_angstrom": 2.01, "formation_energy_ev_per_atom": -1.775, "static_dielectric_constant": 14.347, "refractive_index": 2.092, "bulk_modulus_gpa": 118.799, "shear_modulus_gpa": 43.303, "electronic_dielectric_constant": 4.172, "hse06_gap_between_levels_at_gamma_ev": 2.471, "failures": [], "structure_from_the_learned_potential": {"cubic_cell_side_angstrom": 10.584, "positions_angstrom": {"Ga": [[1.91, 3.455, 10.493], [2.554, 2.766, 2.572], [8.293, 0.214, 1.539], [3.006, 4.367, 5.773], [6.155, 10.152, 3.787], [4.38, 8.819, 7.531], [9.703, 5.296, 0.309], [8.586, 10.232, 6.081], [9.74, 5.458, 3.627], [8.575, 6.45, 7.911]], "O": [[1.817, 3.2, 6.564], [2.208, 7.518, 7.426], [1.804, 8.504, 4.586], [8.88, 3.815, 3.702], [4.116, 8.739, 5.735], [4.128, 4.9, 7.205], [5.752, 4.186, 2.524], [4.217, 1.798, 2.263], [5.595, 9.579, 10.346], [7.218, 9.401, 5.057], [4.47, 7.467, 8.764], [3.456, 3.335, 4.276], [6.425, 0.05, 2.018], [0.79, 9.863, 9.936], [6.252, 3.634, 5.476], [2.672, 4.219, 1.42], [0.888, 2.933, 3.459], [0.724, 1.616, 8.336], [1.684, 1.865, 1.059], [0.006, 3.626, 0.108], [10.32, 5.875, 5.26], [9.865, 0.677, 4.931], [10.188, 7.317, 7.735], [3.165, 2.424, 9.49], [4.467, 2.085, 7.266], [5.679, 6.742, 1.134], [4.914, 0.736, 4.773], [0.64, 8.675, 2.021], [2.444, 5.978, 5.157], [5.416, 6.382, 4.473], [8.605, 9.332, 2.74], [5.971, 9.761, 7.591], [7.36, 7.36, 9.01], [9.805, 8.673, 5.293], [6.554, 4.331, 8.748], [10.155, 0.578, 2.042], [8.495, 10.133, 10.411], [9.826, 3.135, 6.255], [1.56, 4.574, 8.896], [3.314, 9.97, 0.8], [1.991, 7.241, 10.218], [0.03, 5.647, 2.028], [9.221, 4.94, 8.829], [7.974, 4.678, 0.698], [7.634, 1.256, 6.427], [1.785, 0.247, 3.305], [9.578, 7.109, 0.064], [2.062, 0.683, 5.913], [5.821, 2.144, 10.121], [8.809, 9.791, 7.85], [7.123, 1.838, 3.71], [3.278, 6.915, 2.319], [4.202, 5.07, 9.904], [8.917, 2.203, 8.822], [4.543, 9.11, 3.295], [8.284, 2.085, 1.093], [7.607, 6.312, 6.374], [3.248, 10.133, 8.259], [8.273, 6.634, 3.238]], "Sn": [[8.074, 2.792, 5.269], [2.621, 1.377, 7.778], [7.213, 9.343, 9.101], [10.448, 3.466, 8.229], [5.293, 2.693, 3.86], [0.77, 7.341, 6.034], [4.987, 0.677, 0.717], [1.347, 10.47, 1.214], [7.679, 3.153, 9.986], [3.168, 10.168, 4.599], [3.671, 7.283, 4.262], [0.713, 2.098, 5.234], [10.465, 9.699, 3.647], [4.769, 3.46, 8.741], [2.898, 6.145, 8.703]], "Zn": [[5.923, 5.448, 6.144], [0.178, 8.015, 9.441], [9.846, 0.395, 9.082], [6.466, 6.06, 2.818], [5.931, 6.336, 9.796], [7.993, 7.582, 4.96], [5.799, 0.851, 6.659], [1.483, 6.88, 1.603], [9.029, 7.799, 1.705], [2.702, 9.014, 9.696], [10.301, 2.534, 1.782], [4.596, 8.337, 1.382], [4.27, 5.281, 1.423], [7.583, 3.479, 2.283]]}}, "structure_relaxed_by_dft": {"cubic_cell_side_angstrom": 10.56, "positions_angstrom": {"Ga": [[1.907, 3.451, 10.47], [2.537, 2.766, 2.573], [8.259, 0.225, 1.539], [2.996, 4.368, 5.755], [6.174, 10.178, 3.775], [4.35, 8.777, 7.514], [9.671, 5.298, 0.288], [8.571, 10.193, 6.084], [9.729, 5.424, 3.629], [8.573, 6.438, 7.873]], "O": [[1.807, 3.201, 6.555], [2.239, 7.51, 7.401], [1.784, 8.511, 4.57], [8.845, 3.786, 3.69], [4.107, 8.727, 5.71], [4.125, 4.894, 7.187], [5.729, 4.168, 2.521], [4.202, 1.796, 2.256], [5.566, 9.539, 10.333], [7.186, 9.384, 5.067], [4.474, 7.436, 8.764], [3.441, 3.321, 4.272], [6.391, 0.074, 1.987], [0.78, 9.844, 9.92], [6.239, 3.617, 5.455], [2.65, 4.233, 1.426], [0.867, 2.954, 3.455], [0.723, 1.602, 8.313], [1.672, 1.869, 1.054], [10.556, 3.621, 0.092], [10.333, 5.838, 5.26], [9.838, 0.684, 4.926], [10.202, 7.285, 7.711], [3.166, 2.399, 9.477], [4.455, 2.082, 7.237], [5.692, 6.722, 1.133], [4.889, 0.749, 4.77], [0.634, 8.656, 2.028], [2.45, 5.989, 5.135], [5.418, 6.368, 4.468], [8.561, 9.32, 2.755], [5.951, 9.723, 7.589], [7.345, 7.325, 8.974], [9.781, 8.648, 5.292], [6.548, 4.313, 8.698], [10.12, 0.585, 2.045], [8.461, 10.114, 10.389], [9.801, 3.133, 6.242], [1.568, 4.565, 8.867], [3.289, 9.964, 0.801], [1.976, 7.214, 10.196], [0.026, 5.627, 2.012], [9.205, 4.928, 8.801], [7.924, 4.692, 0.672], [7.621, 1.248, 6.45], [1.776, 0.277, 3.296], [9.538, 7.113, 0.056], [2.059, 0.68, 5.895], [5.814, 2.126, 10.076], [8.797, 9.738, 7.85], [7.105, 1.766, 3.726], [3.283, 6.909, 2.304], [4.199, 5.032, 9.893], [8.897, 2.19, 8.8], [4.546, 9.107, 3.272], [8.254, 2.101, 1.098], [7.601, 6.278, 6.339], [3.242, 10.11, 8.25], [8.27, 6.612, 3.233]], "Sn": [[8.053, 2.759, 5.262], [2.617, 1.367, 7.759], [7.188, 9.299, 9.092], [10.431, 3.452, 8.208], [5.279, 2.674, 3.851], [0.791, 7.332, 6.012], [4.95, 0.685, 0.696], [1.331, 10.456, 1.217], [7.661, 3.145, 9.954], [3.167, 10.154, 4.566], [3.687, 7.285, 4.237], [0.713, 2.1, 5.219], [10.432, 9.68, 3.647], [4.76, 3.446, 8.71], [2.901, 6.13, 8.692]], "Zn": [[5.907, 5.432, 6.151], [0.165, 8.012, 9.419], [9.819, 0.39, 9.061], [6.463, 6.049, 2.814], [5.947, 6.275, 9.784], [7.948, 7.571, 4.939], [5.783, 0.825, 6.652], [1.488, 6.848, 1.596], [9.018, 7.782, 1.717], [2.691, 8.988, 9.686], [10.264, 2.547, 1.785], [4.621, 8.332, 1.36], [4.265, 5.273, 1.423], [7.557, 3.502, 2.262]]}}, "run_times": ["r²SCAN response to a field in our DFT code, 4 runs (96 to 103 atoms): 25 to 30 s each on one H100."]}